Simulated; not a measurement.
{"formula": "Fe7SnN2", "space_group": "P4/mmm", "property": "relaxed structure and formation energy", "method": {"name": "r²SCAN", "program": "dft", "known_error": "On magnetic metals in our tests, it missed measured formation enthalpies by 0.08 eV per atom and volumes by 2% on average. Its competing phases and elements may have used any of our builds. Put on one zero, their energies agreed within 0.13 meV per atom in nine of ten, but about one magnetic run in fifty ended in another state."}, "notes": ["A learned potential took the relaxation's first steps, and DFT finished it. No distortion of lower symmetry was looked for, except any that an order of spins or orbitals brings, so the crystal may be unstable against one.", "The values with spin–orbit coupling rest on a further run, with no atom moved and the spins started along c. All the others leave it out.", "The hull is built from a list of measured and predicted phases of these elements, in the same method. Most of those were relaxed by a learned potential and then loosely by DFT, which in a few left the potential's cell as it was.", "In our tests the cohesive energies of 22 transition metals missed by 0.4 eV per atom on average, and a compound carries its elements' errors in proportion.", "The states at the Fermi level are averaged over about 0.1 eV.", "A label such as Fe1 counts that element's sites, in the structure's order.", "Our list of phases has no other structure of this formula, so none was compared.", "r²SCAN can give a metal moments that are too large, or that the real one lacks, and can choose the wrong order."], "values": {"formation_energy_eV_per_atom": 0.016, "energy_above_hull_meV_per_atom": 94, "cohesive_energy_eV_per_atom": 4.53, "band_gap_eV": 0.0, "states_at_fermi_level_per_eV_per_atom": 0.46, "unenhanced_sommerfeld_coefficient_mJ_per_K2_per_mol_of_atoms": 1.08, "density_g_per_cm3": 7.74, "volume_Å3_per_atom": 11.54, "magnetic_order": "ferromagnetic", "kind_of_order_is_decided_in_this_method": true, "net_moment_μB_per_formula_unit": 17.92, "formation_energy_with_spin_orbit_eV_per_atom": 0.017, "band_gap_with_spin_orbit_eV": 0.0, "states_at_fermi_level_with_spin_orbit_per_eV_per_atom": 0.46, "dimensions_of_bonding": 3, "is_polar": false, "nearest_neighbours_Å": {"Fe–N": 1.91, "Fe–Fe": 2.66, "Fe–Sn": 2.74}, "neighbours": {"Fe1": "2 N at 1.91 Å (180° apart) and 12 Fe (8 at 2.66 and 4 at 2.74 Å)", "Fe2": "2 N at 1.94 Å (180° apart), 4 Sn at 2.74 Å and 8 Fe at 2.80 Å", "Fe3": "12 Fe (8 at 2.66 and 4 at 2.74 Å) [cuboctahedron]", "Fe4": "2 N at 1.94 Å (175° apart), 10 Fe (4 at 2.66, 4 at 2.74 and 2 at 2.80 Å) and 2 Sn at 2.80 Å", "Sn": "12 Fe (4 at 2.74 and 8 at 2.80 Å) [cuboctahedron]", "N": "6 Fe (1 at 1.91 and 5 at 1.94 Å) [NFe₆ octahedron]"}, "shortest_distances_of_other_pairs_Å": {"Sn–Sn": 3.87}, "lowest_mixture_of_other_formulas": [{"formula": "Fe8N", "space_group": "I4/mmm", "share_of_atoms": 0.643, "formation_energy_eV_per_atom": -0.06, "structure_is_from": "the Materials Project"}, {"formula": "FeN", "space_group": "F-43m", "share_of_atoms": 0.257, "formation_energy_eV_per_atom": -0.15, "structure_is_from": "the Materials Project"}, {"formula": "Sn", "share_of_atoms": 0.1}], "energy_above_that_mixture_meV_per_atom": 94, "lower_form_from_the_search_of_magnetic_orders": {"space_group": "P4/mmm", "cell": {"a": 3.969, "c": 7.448}, "sites": [["Fe", "1a", 0, 0, 0], ["Fe", "1b", 0, 0, 0.5], ["Fe", "1c", 0.5, 0.5, 0], ["Fe", "4i", 0, 0.5, 0.2196], ["Sn", "1d", 0.5, 0.5, 0.5], ["N", "2g", 0, 0, 0.2485]]}}, "structure": {"cell": {"a": 3.87, "c": 7.703}, "sites": [["Fe", "1a", 0, 0, 0], ["Fe", "1b", 0, 0, 0.5], ["Fe", "1c", 0.5, 0.5, 0], ["Fe", "4i", 0, 0.5, 0.2364], ["Sn", "1d", 0.5, 0.5, 0.5], ["N", "2g", 0, 0, 0.2478]], "relaxed_in": "r²SCAN", "before_relaxation": {"source": "a calculated one, made by putting other elements into a structure from the Materials Project or the Crystallography Open Database and relaxing it with the learned potential PET-OMat", "space_group": "P4/mmm", "cell": {"a": 3.847, "c": 7.6}, "sites": [["Fe", "1a", 0, 0, 0], ["Fe", "1b", 0, 0, 0.5], ["Fe", "1c", 0.5, 0.5, 0], ["Fe", "4i", 0, 0.5, 0.2309], ["Sn", "1d", 0.5, 0.5, 0.5], ["N", "2g", 0, 0, 0.2463]]}}, "notes_on_the_results": {"notes": ["The search of magnetic orders also led to another form, with space group P4/mmm and 11.73 Å³ per atom, which is 5 meV per atom lower. That form is ferromagnetic, with moments of up to 3.01 μB within atomic spheres.", "Neighbours in that form: Fe1 has 2 N at 1.85 Å (180° apart) and 12 Fe (8 at 2.57 and 4 at 2.81 Å). Fe2 has 2 N at 1.87 Å (180° apart), 4 Sn at 2.81 Å and 8 Fe at 2.88 Å. Fe3 has 12 Fe (8 at 2.57 and 4 at 2.81 Å) [cuboctahedron]. Fe4 has 2 N at 2.00 Å (168° apart), 10 Fe (4 at 2.57, 4 at 2.81 and 2 at 2.88 Å) and 2 Sn at 2.88 Å. Sn has 12 Fe (4 at 2.81 and 8 at 2.88 Å) [cuboctahedron]. N has 6 Fe (1 at 1.85, 1 at 1.87 and 4 at 2.00 Å) [NFe₆ octahedron, angles 84 to 96°]. The shortest Sn–Sn distance is 3.97 Å.", "The other values and the later notes are of the crystal, and not of that form.", "The formation energy is relative to ferromagnetic bcc Fe, grey Sn and N₂ molecules."]}, "run_times": {"relaxation_and_ground_state": ["r²SCAN single point, 24 runs: from 10 s (10 atoms, 400 k-points, spin-polarised, light settings) to 1.8 min (20 atoms, 200 k-points, spin-polarised, light settings) on 4 vCPUs, summing to 11 min.", "r²SCAN single point, 3 runs (20 atoms, spin-polarised, light settings): from 16 s (192 k-points) to 39 s (200 k-points) on 16 vCPUs (Intel Xeon), summing to 81 s.", "r²SCAN relaxation, 2 runs (10 atoms, 384 k-points, spin-polarised): 39 s (8 steps) and 40 s (10 steps) on 4 vCPUs.", "r²SCAN relaxation (20 atoms, 160 k-points, spin-polarised, 9 steps): 59 s on 16 vCPUs (Intel Xeon).", "r²SCAN single point, 4 runs (10 atoms, 384 k-points, spin-polarised, light settings): 35 s to 2.4 min each on 4 vCPUs, summing to 4.2 min.", "r²SCAN single point (10 atoms, 72 k-points, spin-polarised): 8 s on 4 vCPUs (AMD EPYC).", "r²SCAN single point (10 atoms, 810 k-points, spin-polarised): 12 s on 16 vCPUs (AMD EPYC).", "r²SCAN relaxation (10 atoms, 384 k-points, spin-polarised, 6 steps): 15 s on 16 vCPUs (AMD EPYC).", "r²SCAN single point with band energies (10 atoms, 810 k-points, bands at 175 k-points, spin-polarised): 3.2 min on 4 vCPUs (AMD EPYC 7R43).", "r²SCAN single point with density of states (10 atoms, 216 k-points, 1,728-point k-mesh for the density of states, spin-polarised): 34 s on 4 vCPUs (Intel Xeon Platinum 8375C).", "r²SCAN+SOC single point with density of states (10 atoms, 216 k-points, 1,728-point k-mesh for the density of states): 13 s on one H100 GPU.", "Together these used 2.1 vCPU-hours and 13 s of an H100."]}}